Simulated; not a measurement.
{"formula": "Rb4Nd3SmSe8", "space_group": "R-3m", "property": "refractive index and optical absorption", "method": {"name": "r²SCAN+rVV10 by independent particles, moved to HSE06's gap, without excitons, local fields, phonons or spin–orbit coupling", "program": "our DFT code", "known_error": "We have no test with 4f electrons held in the core, and in our tests on 54 other crystals with direct gaps over 1.2 eV, it missed the refractive index measured below the gap by 3% on average."}, "notes": ["The 4f electrons of Nd and Sm are held in the core, so every transition from or to them is missing, and the real crystal can absorb light below these onsets.", "The onsets share the error of HSE06's gap. In our tests on six semiconductors with 4f electrons in the core, HSE06's gap was narrower than the measured one, mostly an edge of absorption, by 0.35 eV on average and by up to 0.6.", "The remaining notes are on the crystal's structure and ground state.", "Nd and Sm are calculated as trivalent, with their 4f electrons held in the core, so those moments and levels are left out. Their PAW files are pslibrary's, regenerated with an added f projector that was set by agreement with VASP.", "Sm's empty 4f level may really lie below the conduction band, and narrow the gap.", "The gap in r²SCAN+rVV10 is usually too narrow, unless a real 4f level lies inside it."], "structure": {"cell": {"a": 8.64, "c": 23.737}, "sites": [["Rb", "3a", 0, 0, 0], ["Rb", "9e", 0.5, 0, 0], ["Nd", "9d", 0.5, 0, 0.5], ["Sm", "3b", 0, 0, 0.5], ["Se", "6c", 0, 0, 0.2347], ["Se", "18h", 0.1652, 0.8348, 0.5676]], "relaxed_in": "r²SCAN+rVV10", "starting_structure": "a calculated one from the Alexandria database"}, "values": {"refractive_index_at_long_wavelengths": 2.28, "electronic_permittivity": 5.2, "refractive_index_at_589_nm": 2.44, "refractive_index_at_589_nm_by_polarisation": {"across c": 2.5, "along c": 2.32}, "birefringence_at_long_wavelengths": 0.124, "birefringence_at_589_nm": 0.175, "abbe_number": null, "onset_of_direct_absorption_at_1_per_μm_eV": 3.19, "onset_above_band_gap_eV": 0.56, "onset_of_direct_absorption_at_10_per_μm_eV": 3.31, "direct_absorption_at_589_nm_per_μm": 0, "efficiency_of_an_ideal_solar_cell_0.5_μm_thick_by_direct_absorption_percent": 2.4}, "ground_state": {"method": "r²SCAN+rVV10", "program": "our DFT code", "energy_above_hull_meV_per_atom": 1, "magnetic_order_without_4f_moments": "none"}, "notes_on_the_results": {"notes": ["Every transition is moved up by 0.48 eV, which makes the least direct gap 2.64 eV, as in HSE06. That is also its band gap. The calculated cell is nearly 4 copies of a smaller one, whose bands it folds together, so the least direct gap here may be an indirect gap of that smaller cell.", "The transition across r²SCAN+rVV10's least direct gap, at Γ in this cell's folded zone, is forbidden or nearly so: its Kane energy 2|p|²/m is under 0.01 eV. The first transition at that point whose mean Kane energy is 1 eV or more lies 0.57 eV higher.", "Direct absorption that is under 1 per μm, but can still matter in a thick piece, begins at the least direct gap of 2.64 eV.", "The polarisations' onsets lie close together: their spread, from where one reaches 1 per μm to where all do, is 0.06 eV.", "Up to 10 eV, the mean ε₂, smoothed by 0.1 eV, has peaks of 8.0 at 3.9 eV and 8.8 at 6.6 eV.", "The mean index rises by 0.1530 from 656 to 486 nm, for an Abbe number of 9.4, which doesn't count, since the crystal absorbs at or near those wavelengths.", "Sunlight (AM1.5G) offers 4.6 mA/cm² above the band gap of 2.64 eV, of which a film 500 nm thick on a mirror, with no reflection at its front, absorbs 1.1. With only the radiative loss of a perfect absorber with that gap, a film's efficiency would be 2.4%."]}, "run_times": {"this_property": ["Our DFT code, HSE06 single point with band energies (16 atoms, 25 k-points, bands at 3 k-points): 5.2 min on 16 vCPUs (Intel Xeon).", "Our DFT code, r²SCAN+rVV10 single point with independent-particle optics (16 atoms, 50 k-points, 213 bands, k·p interpolation between the k-points): 2.5 min on 4 vCPUs (Intel Xeon).", "Our DFT code, r²SCAN+rVV10 single point with independent-particle optics (16 atoms, 50 k-points, 1 k-point for the optics, 52 empty bands): 64 s on 4 vCPUs (Intel Xeon).", "Together these used 98 vCPU-minutes."]}}